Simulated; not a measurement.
{"formula": "Bi2TeI", "space_group": "R-3m", "property": "orbital make-up of the electronic states", "method": {"name": "r²SCAN+rVV10, with Löwdin's projections of the states", "program": "our DFT code", "known_error": "In our tests on 61 crystals, our DFT code and VASP agreed within 0.05 eV on a centre and 1 point on a share nine times in ten, but another choice of orbitals often changes a share by 10 to 60% of itself, and typically moves a centre by 0.1 eV, or by 0.3 for an early metal's d and 0.7 for a metal's p."}, "notes": ["Our DFT code projects the states on free atoms' orbitals, made orthogonal by Löwdin's method, and our own script averages over energy, so counts and shares are approximate.", "A shell's centre is the mean energy of the middle 80% of its filled states, over all its element's atoms, and its marks are the means around their 10% and 90% points. Its count includes its share of the bonds, so a formally empty shell has one too.", "Energies are from the valence-band top, and states are counted down to −17 eV. A shell may have gaps between its marks, so its centre is a mean and needn't be a level. Weight in a distant band can pull a mark far out, and the centre too.", "The shares of the highest filled and the lowest empty state are means over any states that are degenerate with them. Those within 0.3 eV can differ, since a flatter band nearby can outweigh that state.", "The rest of the states lies in shells that aren't named, such as most elements' outer s, or in no orbital, as between the atoms.", "These states are calculated without spin–orbit coupling, which would split Bi 6p, I 5p and Te 5p, and could mix or swap the make-up of the band edges.", "The remaining notes are on the crystal's structure and ground state.", "Without spin–orbit coupling, the gap in r²SCAN+rVV10 of a compound of Pb, Bi or Po can be far wider than the real one, as it is in PbTe and Bi₂Te₃.", "With spin–orbit coupling a gap in r²SCAN+rVV10 is usually too narrow, so it needn't be nearer the real one than the gap without."], "values": {"filled_shells": {"Bi 6s": {"electrons_per_atom": 1.9, "centre_eV": -10.91, "lower_mark_eV": -13.3, "upper_mark_eV": -5.9}, "Bi 6p": {"electrons_per_atom": 2.8, "centre_eV": null, "lower_mark_eV": null, "upper_mark_eV": -0.8}, "Te 5s": {"electrons_per_atom": 1.9, "centre_eV": -11.62, "lower_mark_eV": -13.3, "upper_mark_eV": -8.5}, "Te 5p": {"electrons_per_atom": 4.3, "centre_eV": -3.16, "lower_mark_eV": -5.7, "upper_mark_eV": -1.8}, "I 5p": {"electrons_per_atom": 5.3, "centre_eV": -3.34, "lower_mark_eV": -4.9, "upper_mark_eV": -2.0}}, "shares_within_0.3_eV_of_the_valence_band_top_percent": {"Bi 6p": 82, "Te 5p": 6, "Bi 6s": 6, "I 5p": 2, "Te 5s": 1, "the rest": 3}, "shares_within_0.3_eV_of_the_conduction_band_bottom_percent": {"Bi 6p": 68, "I 5p": 8, "Te 5p": 8, "Te 5s": 7, "Bi 6s": 2, "the rest": 7}, "shares_of_the_highest_filled_state_percent": {"Bi 6p": 73, "Te 5p": 12, "Bi 6s": 7, "I 5p": 2, "Te 5s": 1, "the rest": 6}, "shares_of_the_lowest_empty_state_percent": {"Bi 6p": 72, "Te 5s": 9, "I 5p": 5, "Bi 6s": 3, "Te 5p": 2, "the rest": 9}}, "structure": {"cell": {"a": 4.374, "c": 55.272}, "sites": [["Bi", "6c", 0, 0, 0.0585], ["Bi", "6c", 0, 0, 0.1818], ["Te", "6c", 0, 0, 0.3055], ["I", "6c", 0, 0, 0.4296]], "relaxed_in": "r²SCAN+rVV10", "starting_structure": "a calculated one from the Materials Project"}, "ground_state": {"method": "r²SCAN+rVV10", "program": "our DFT code", "energy_above_hull_meV_per_atom": 20, "magnetic_order": "none"}, "notes_on_the_results": {"notes": ["Part of Bi 6p lies far down, among the s bands, which pull its lower mark down to −8.2 eV, and can pull its centre too, which comes out at −3.06 eV, so neither is given as a value."]}, "run_times": {"this_property": ["Our DFT code, r²SCAN+rVV10 single point with density of states (8 atoms, 8×8×8 k-mesh, 15×15×15 k-mesh for the density of states): 50 s on 16 vCPUs (AMD EPYC)."]}}